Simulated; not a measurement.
{"formula": "Re4O9Cl8", "space_group": "P-1", "property": "refractive index and optical absorption", "method": {"name": "r²SCAN+rVV10 by independent particles, moved to HSE06's gap, without excitons, local fields, phonons or spin–orbit coupling", "program": "dft", "known_error": "In our tests on three crystals of molecules or rare-gas atoms the refractive index was 6 to 9% too high, partly because their relaxed cells are denser than the measured ones."}, "notes": ["If p, d or f levels of Re form a band edge, spin–orbit coupling mixes them, which can brighten a weak or forbidden transition, though not one that parity forbids, and can shrink the spread between polarisations.", "The onsets rest on HSE06's gap, which is too narrow in such crystals, and leave out excitons, which lower a real edge and so take back much of that error, or reverse it. In our two tests, that gap lay 0.3 and 0.4 eV above the measured edge of absorption.", "Coordinates of k are in the reciprocal axes of the conventional cell."], "caution": "Some of these results are doubtful; see the notes after them.", "values": {"refractive_index_at_long_wavelengths": 2.26, "electronic_permittivity": 5.19, "refractive_index_at_589_nm": 1.79, "refractive_index_at_589_nm_by_polarisation": {"at 31° from c": 1.06, "at 51° from a": 2.1, "at 37° from b": 2.21}, "birefringence_at_long_wavelengths": 0.605, "birefringence_at_589_nm": 1.15, "abbe_number": null, "onset_of_direct_absorption_at_1_per_μm_eV": 1.65, "onset_above_band_gap_eV": 0.02, "onset_of_direct_absorption_at_10_per_μm_eV": 1.66, "direct_absorption_at_589_nm_per_μm": 7.1, "efficiency_of_an_ideal_solar_cell_0.5_μm_thick_by_direct_absorption_percent": 24.3}, "structure": {"cell": {"a": 5.892, "b": 6.015, "c": 12.574, "alpha": 76.68, "beta": 88.55, "gamma": 84.24}, "sites": [["Re", "2i", 0.1291, 0.6702, 0.3506], ["Re", "2i", 0.1521, 0.8961, 0.8886], ["O", "1a", 0, 0, 0], ["O", "2i", 0.1028, 0.7992, 0.2137], ["O", "2i", 0.1294, 0.4017, 0.598], ["O", "2i", 0.3086, 0.4289, 0.3638], ["O", "2i", 0.3319, 0.6879, 0.9582], ["Cl", "2i", 0.1581, 0.2934, 0.1334], ["Cl", "2i", 0.2514, 0.856, 0.7138], ["Cl", "2i", 0.2741, 0.901, 0.4375], ["Cl", "2i", 0.3701, 0.2027, 0.855]], "relaxed_in": "r²SCAN+rVV10", "starting_structure": "a calculated one from the Materials Project"}, "ground_state": {"method": "r²SCAN+rVV10", "program": "dft", "energy_above_hull_meV_per_atom": 15, "magnetic_order": "none"}, "notes_on_the_results": {"notes": ["Every transition is moved up by 0.52 eV, which makes the least direct gap 1.65 eV, as in HSE06. That is also its band gap, to within 0.02 eV.", "The transition across r²SCAN+rVV10's least direct gap, at the zone-boundary point k = (0.5, 0.5, 0.5), is weak: its Kane energy 2|p|²/m is 0.25 eV, as a mean over polarisations. No transition at that point up to 3.0 eV higher has a mean Kane energy of 1 eV. But absorption is strong just above that gap, so the transition across the least direct gap doesn't describe the edge.", "Some polarisation reaches 1 per μm at 1.65 eV, and at 1.86 eV all of them do, a spread of 0.21 eV. The first polarisation lies at 28° from c and the last at 34° from c, 56° apart.", "Up to 9 eV, the mean ε₂, smoothed by 0.1 eV, has 7 peaks, of which the lowest in energy and the most prominent are 8.5 at 1.7 eV, 2.7 at 3.0 eV, 4.9 at 5.2 eV and 4.5 at 8.6 eV.", "Light of 589 nm lies above the direct gap, so the index there is the real part of a complex one, which we haven't tested and which can change fast with the wavelength. The mean index rises by 0.6253 from 656 to 486 nm, for an Abbe number of 1.3, which doesn't count, since the crystal absorbs at or near those wavelengths.", "The mean indices, the absorption, its onsets and the efficiency are from n and k averaged over the three principal polarisations, whose permittivities are the eigenvalues of the complex tensor. The electronic permittivity is the mean of those eigenvalues in the static limit, and so needn't be the mean index squared. At 589 nm the three polarisations have indices of 1.06, 2.10 and 2.21, and coefficients 4πk/λ of 20, 0.46 and 0.66 per μm. The onsets that are given for single polarisations are for linear ones, which needn't be these. Where the polarisations differ much, a real film or powder can be far from their mean, depending on its grains' size and orientation. Strong transitions at lower photon energies push at least one polarisation's ε₁ near or below zero there. Local fields and those transitions' lifetimes would move and weaken that resonance, so the values at this wavelength are only rough.", "Sunlight (AM1.5G) offers 24.5 mA/cm² above the band gap of 1.63 eV, of which a film 500 nm thick on a mirror, with no reflection at its front, absorbs 19.8. With only the radiative loss of a perfect absorber with that gap, a film's efficiency would be 24.3%.", "Part of the solar current comes from photon energies at which a polarisation has a negative ε₁, and a flat face would reflect over 90% of its light. Leaving those k out would lower the efficiency from 24.3 to 21.2%.", "The remaining notes are on the crystal's structure and ground state.", "In our tests on crystals of molecules, so narrow a gap in r²SCAN+rVV10 was typically 25 to 40% narrower than HSE06's."]}, "run_times": {"this_property": ["HSE06 single point with band energies (21 atoms, 50 k-points, bands at 6 k-points): 35 s on 32 vCPUs (Intel Xeon).", "r²SCAN+rVV10 single point with independent-particle optics (21 atoms, 40 k-points, 20-point k-mesh for the optics, 188 bands, k·p interpolation between the k-points): 29 s on 16 vCPUs (Intel Xeon).", "r²SCAN+rVV10 single point with independent-particle optics (21 atoms, 40 k-points, 1 k-point for the optics, 50 empty bands): 16 s on 16 vCPUs (AMD EPYC).", "Together these used 31 vCPU-minutes."]}}